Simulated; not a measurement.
{"formula": "NiI2", "space_group": "R-3m", "property": "effective masses", "method": {"name": "r²SCAN+U+rVV10 without spin–orbit coupling or phonons, as the bare bands' conductivity masses, averaged over each edge's carriers at 300 K", "program": "The DFT code and BoltzTraP2 26.3.1", "known_error": "We have no test on magnets, whose masses depend strongly on the functional and the U."}, "notes": ["A carrier's mass is the harmonic mean over directions.", "The distance to the next band is the least at one k-point, among the states within 0.1 eV of the edge.", "Spin–orbit coupling on its heavy atoms can change the masses markedly.", "The moments are held in their order, which a real crystal may have lost at 300 K. Another order, even of nearly the same energy, can halve or double a heavy mass.", "These masses can depend strongly on the U, and with the same U two codes differed by a quarter in one of our tests. Real carriers in such a crystal may hop as small polarons, which are left out.", "The remaining notes are on the crystal's structure and ground state.", "In our tests on five chlorides and bromides, the gap in r²SCAN with a U was up to 1.5 eV too narrow.", "With spin–orbit coupling a gap in r²SCAN+U+rVV10 is usually too narrow, so it needn't be nearer the real one than the gap without.", "r²SCAN+U+rVV10 can choose the wrong magnetic order, or give one to a crystal that really has none."], "values": {"electron_mass_mₑ": 2.0, "electron_masses_by_direction_mₑ": {"in the ab plane": 1.4, "along c": 24}, "electron_density_of_states_mass_mₑ": 6.8, "effective_density_of_conduction_states_at_300_K_per_cm3": 4.5e+20, "distance_to_the_next_conduction_band_of_its_spin_eV": 0.16, "hole_mass_mₑ": 1.5, "hole_masses_by_direction_mₑ": {"in the ab plane": 1.0, "along c": 35}, "hole_density_of_states_mass_mₑ": 5.7, "effective_density_of_valence_states_at_300_K_per_cm3": 3.4e+20, "distance_to_the_next_valence_band_of_its_spin_eV": 0.0}, "structure": {"cell": {"a": 3.948, "c": 19.913}, "sites": [["Ni", "3a", 0, 0, 0], ["I", "6c", 0, 0, 0.2555]], "relaxed_in": "r²SCAN+U+rVV10 (U = 2.4 eV on Ni)", "starting_structure": "a calculated one from the Materials Project"}, "ground_state": {"method": "r²SCAN+U+rVV10", "program": "dft", "energy_above_hull_meV_per_atom": 0, "magnetic_order": "antiferromagnetic"}, "notes_on_the_results": {"notes": ["The magnetic cell is twice as large as the crystal's primitive cell. That folds the bands, so the next band can be the same one, brought from another wavevector."]}, "run_times": {"this_property": ["r²SCAN+U+rVV10 single point with band energies, 5 runs (6 atoms, 256 k-points, spin-polarised): from 9 s (bands at 48 k-points) to 28 s (bands at 279 k-points) on 16 vCPUs, summing to 99 s.", "r²SCAN+U+rVV10 single point with band energies, 2 runs (6 atoms, 256 k-points, spin-polarised): 13 s (bands at 7 k-points) and 13 s (bands at 2 k-points) on 4 vCPUs (AMD EPYC).", "BoltzTraP2, band interpolation and Boltzmann transport (6 atoms, 18 bands, 545 irreducible k-points): 42 s on 4 vCPUs (AMD EPYC).", "Together these used 31 vCPU-minutes."]}}